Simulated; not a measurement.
{"formula": "C10H10O7", "space_group": "P-1", "property": "Bader charges", "method": {"name": "r²SCAN+rVV10, with Bader's analysis of the density", "program": "our DFT code", "known_error": "In our tests on over 100 crystals, our DFT code's and VASP's mean charges of an element differed by 0.01 e in the median, and by about 0.3 e at most, in perchlorates, where our DFT code's match a calculation with all the electrons."}, "notes": ["Sites are numbered by element in the order of the structure's list, and are given only where an element's atoms differ by 0.05 e or more.", "A Bader charge is not an oxidation state: in a salt it's usually smaller, and in an alloy it also counts how the atoms share the space.", "Our own script averages the atoms' charges, and gives any maximum of the density on a bond between two like atoms of a non-metal or metalloid to those atoms.", "The remaining notes are on the crystal's structure and ground state.", "In a crystal of molecules, the gap in r²SCAN+rVV10 was typically 35 to 45% narrower than by G₀W₀ in our tests."], "structure": {"cell": {"a": 7.539, "b": 8.852, "c": 8.822, "alpha": 113.43, "beta": 108.89, "gamma": 95.63}, "sites": [["C", "2i", 0.005, 0.3053, 0.3101], ["C", "2i", 0.0553, 0.6109, 0.7948], ["C", "2i", 0.0593, 0.546, 0.2504], ["C", "2i", 0.1798, 0.3811, 0.4609], ["C", "2i", 0.1833, 0.146, 0.9284], ["C", "2i", 0.2331, 0.6219, 0.4023], ["C", "2i", 0.2492, 0.6845, 0.9467], ["C", "2i", 0.2485, 0.3036, 0.5834], ["C", "2i", 0.293, 0.5397, 0.5077], ["C", "2i", 0.3485, 0.7911, 0.4499], ["H", "2i", 0.0124, 0.6121, 0.1707], ["H", "2i", 0.0268, 0.1202, 0.8578], ["H", "2i", 0.0876, 0.8146, 0.7229], ["H", "2i", 0.1884, 0.1234, 0.6412], ["H", "2i", 0.2128, 0.0864, 0.0181], ["H", "2i", 0.2465, 0.284, 0.0071], ["H", "2i", 0.4016, 0.0987, 0.8579], ["H", "2i", 0.4249, 0.6283, 0.1199], ["H", "2i", 0.4254, 0.5992, 0.6284], ["H", "2i", 0.4226, 0.0295, 0.3802], ["O", "2i", 0.1326, 0.161, 0.5431], ["O", "2i", 0.2601, 0.0736, 0.7945], ["O", "2i", 0.2954, 0.5811, 0.0178], ["O", "2i", 0.3001, 0.8605, 0.3519], ["O", "2i", 0.3534, 0.8242, 0.9955], ["O", "2i", 0.4047, 0.3745, 0.7142], ["O", "2i", 0.497, 0.1417, 0.3987]], "relaxed_in": "r²SCAN+rVV10", "starting_structure": "a measured one from the Crystallography Open Database"}, "values": {"mean_charges_e": {"C": 0.54, "H": 0.32, "O": -1.23}, "charges_of_unlike_sites_e": {"C1": -0.03, "C2": -0.01, "C3": -0.01, "C4": 0.0, "C5": 0.44, "C6": 0.02, "C7": 1.69, "C8": 1.69, "C9": -0.02, "C10": 1.68, "H1": 0.12, "H2": 0.05, "H3": 0.16, "H4": 0.66, "H5": 0.05, "H6": 0.04, "H7": 0.64, "H8": 0.67, "H9": 0.12, "H10": 0.66, "O1": -1.23, "O2": -1.18, "O3": -1.23, "O4": -1.25, "O5": -1.23, "O6": -1.26, "O7": -1.23}, "mean_basin_volumes_Å3": {"C": 8.5, "H": 4.5, "O": 16.4}}, "ground_state": {"method": "r²SCAN+rVV10", "program": "our DFT code", "energy_above_hull_meV_per_atom": 152, "magnetic_order": "none"}, "notes_on_the_results": {"notes": ["The remaining notes are on the crystal's structure and ground state.", "Its volume ends 6% smaller than in the measured structure from which it began. The calculation leaves out thermal and zero-point expansion."]}, "run_times": {"this_property": ["Our DFT code, r²SCAN+rVV10 single point with Bader charges (54 atoms, 96 k-points): 55 s on 16 vCPUs (Intel Xeon)."]}}